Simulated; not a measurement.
{"material": "GaN with Sr on 16.7% of the cation sites and Ge on 16.7% of the cation sites, stress-free", "series": ["GaN with 8 X on cation sites and 8 Ge on cation sites, in a cell of 48 formula units, stress-free: the element X changes", "GaN with 8 Sr on cation sites and 8 X on cation sites, in a cell of 48 formula units, stress-free: the element X changes", "GaN with n Sr on cation sites and n Ge on cation sites, in a cell of 48 formula units, stress-free: the number n changes"], "method": "Plane-wave PAW DFT in our DFT code, with static nuclei, in a neutral periodic cell of 48 formula units, Ga32Sr8Ge8N48. Structures were searched with the learned potential PET-MAD, which also proposed the steps, and relaxed on r²SCAN+rVV10's forces at the k-point (¼, ¼, ¼). Values in r²SCAN, PBEsol and LDA are each relaxed again in that functional, on its own lattice, and HSE06's are single points on the r²SCAN+rVV10 structures. Energies, gaps and charges are taken on four k-points that include Γ, after a search for lower electronic states, which also tries spin in the main method, and in the others if the gap is narrow. A gap is between the last filled and the first empty level there, a defect's included. The smooth cutoff is centred at 570 eV, or 510 eV in HSE06. The cell's size and c/a are free, and it keeps its hexagonal shape. The cations are in one fixed quasi-random arrangement. Coordinations are Hoppe's effective ones, with their weighted bond lengths. The dopants' and vacancies' sites aren't searched again in the reversed state, so it can differ in energy. Uniform reversal is a climbing elastic band on which the columns of atoms along c are held in step. The atoms are otherwise free. A barrier is its top over the starting state. That top wasn't tested for a second unstable direction, so a lower way may lie beside it. The polarisation is half the charge that a reversal moves along c, by Berry phases. Those phases, and the images' and the reversed state's energies, are at (¼, ¼, ¼). The steepest slope is the field along c at which the band's own path would run downhill throughout. Nothing is relaxed in a field, so it only estimates the intrinsic coercive field. Real films switch by nuclei and moving walls, at lower fields. The free path holds no atoms, and its barrier depends on the cell's size. It was searched with PET-MAD, on which its way between the saddles rests. The other methods have only the saddle that is highest in the main one.", "known_errors": ["The checks against measurements give mean differences, for r²SCAN+rVV10 unless another method is named. Our marks were set beforehand. A value's is in brackets, and changes between compositions or stresses have to be within 50% of their size, with 80% going the right way.", "The polarisation, against the remanent one of AlScN, AlBN, AlYN, AlGdN, GaScN and ZnMgO films: 7% off on 15 values (mark 10%); the changes are 37% off; 6 of 6 go the right way. This met our marks.", "The steepest slope of a uniform reversal's energy against its polarisation, in stress-free cells, against alloy films' coercive fields: 4.0 times as large on 9 values (mark 50%). This missed our marks. In clamped AlScN it's 6 times. Films switch by nuclei and moving walls.", "That slope's relative changes, against those of coercive fields: the changes are 39% off; 12 of 14 go the right way. This met our marks.", "Barriers have no measured values. Other dopants weren't checked, nor the effects of vacancies.", "VASP's r²SCAN+rVV10 differs by 1% on 6 barriers (of 228 meV per formula unit on average).", "In undoped crystals, on 24 barriers (of 409 meV per formula unit on average), the differences from the RPA are 3% for r²SCAN+rVV10, 4% for r²SCAN, 8% for PBEsol, 4% for LDA and 2% for HSE06.", "The free path is searched twice, the second time harder, and the lower sound one is kept. ", "Our DFT code warns that the Berry phases' mesh is coarse, but 2×2×4 k-points changed 7 polarisations by 0.2% at most.", "Another quasi-random arrangement of the dopants changed 12 uniform barriers by 4% on average, and 19 meV per formula unit at most."], "doubts": ["Some of these results are doubtful; see the notes after them."], "starting_state": {"r²SCAN+rVV10": {"a_A": 3.297, "c_A": 5.337, "c_over_a": 1.619, "mean_u": 0.3792, "least_and_most_buckling_of_a_column_A": [0.19, 0.8], "volume_per_cation_site_A3": 25.11, "by_element": {"Ga": {"coordination": 3.8, "bond_A": 1.955, "bader_charge_e": 1.63}, "Sr": {"coordination": 4.2, "bond_A": 2.41, "bader_charge_e": 1.45}, "Ge": {"coordination": 3.8, "bond_A": 1.884, "bader_charge_e": 2.01}, "N": {"coordination": 3.3, "bond_A": 1.944, "bader_charge_e": -1.67}}}, "gap_eV": {"r²SCAN+rVV10": 0.98, "HSE06": 1.81}}, "uniform_reversal": {"by the layered hexagonal structure": {"motion": "Each buckled layer flattens, and buckles the other way.", "barrier_meV_per_formula_unit": {"r²SCAN+rVV10": 443.4, "PBEsol": 406.1, "LDA": 421.0, "HSE06": 448.4}, "polarisation_uC_per_cm2": {"r²SCAN+rVV10": 122.9, "PBEsol": 122.4, "LDA": 125.1}, "steepest_slope_as_a_field_there_and_back_MV_per_cm": {"r²SCAN+rVV10": [50.2, 50.0], "PBEsol": [45.9, 46.0], "LDA": [46.9, 46.8]}, "reversed_state's_energy_meV_per_formula_unit": {"r²SCAN+rVV10": -5.7, "PBEsol": -4.9, "LDA": -6.2}, "r²SCAN+rVV10": {"anions'_mean_travel_against_the_cations_A": 1.289, "effective_charge_of_an_anion_over_that_travel_e": -2.99, "images": {"charge_switched_uC_per_cm2": [0.0, 2.4, 8.6, 22.7, 48.5, 81.4, 116.7, 156.6, 194.0, 222.0, 236.6, 243.0, 245.7], "energy_meV_per_formula_unit": [0.0, 13.7, 65.3, 161.7, 296.5, 406.9, 443.4, 405.3, 295.0, 159.6, 61.5, 8.4, -5.7], "largest_force_left_eV_per_A": 0.06}}, "top": {"r²SCAN+rVV10": {"a_A": 3.454, "c_A": 4.881, "c_over_a": 1.413, "mean_u": 0.4961, "least_and_most_buckling_of_a_column_A": [-0.03, 0.09], "volume_per_cation_site_A3": 25.22, "by_element": {"Ga": {"coordination": 3.5, "bond_A": 1.955, "bader_charge_e": 1.62}, "Sr": {"coordination": 4.6, "bond_A": 2.418, "bader_charge_e": 1.45}, "Ge": {"coordination": 4.0, "bond_A": 1.909, "bader_charge_e": 2.02}, "N": {"coordination": 3.1, "bond_A": 1.946, "bader_charge_e": -1.66}}}, "gap_eV": {"r²SCAN+rVV10": 0.88, "HSE06": 1.63}}}}, "lowest_free_path_found": {"search": "PET-MAD relaxed 10 paths, towards 1 reversed state. The one that was kept, by its r²SCAN+rVV10 top, began as the route by the layered hexagonal structure, taken by single columns. It has 17 high summits in PET-MAD, of which r²SCAN+rVV10 refined 1.", "barrier_meV_per_formula_unit": {"r²SCAN+rVV10": 73.8, "PBEsol": 68.8, "LDA": 73.3, "HSE06": 67.6}, "r²SCAN+rVV10": {"barrier_eV_per_cell": 3.54, "barrier_over_the_lowest_uniform_one": 0.17, "columns_at_the_top": {"under a fifth of the way": 4, "on their way": 3, "over four fifths of the way": 17}}, "top": {"r²SCAN+rVV10": {"a_A": 3.301, "c_A": 5.406, "c_over_a": 1.638, "mean_u": 0.5597, "least_and_most_buckling_of_a_column_A": [-0.85, 0.82], "volume_per_cation_site_A3": 25.52, "by_element": {"Ga": {"coordination": 3.8, "bond_A": 1.955, "bader_charge_e": 1.63}, "Sr": {"coordination": 4.3, "bond_A": 2.429, "bader_charge_e": 1.45}, "Ge": {"coordination": 3.9, "bond_A": 1.881, "bader_charge_e": 2.03}, "N": {"coordination": 3.3, "bond_A": 1.939, "bader_charge_e": -1.67}}}, "gap_eV": {"r²SCAN+rVV10": 0.89, "HSE06": 1.72}}}, "changes": {"from": "GaN, stress-free", "the barrier to uniform reversal by the layered hexagonal structure, in meV per formula unit": {"r²SCAN+rVV10": -46.8, "PBEsol": -62.0, "LDA": -66.0, "HSE06": -41.3, "methods_agree_on_the_sign": "yes among these, but the wurtzite phase isn't kept in r²SCAN"}, "the barrier on the lowest free path found, in meV per formula unit": {"r²SCAN+rVV10": -52.4, "PBEsol": -49.7, "LDA": -53.3, "HSE06": -48.8, "methods_agree_on_the_sign": "yes among these, but the wurtzite phase isn't kept in r²SCAN"}, "the polarisation that reverses by the layered hexagonal structure, in μC/cm²": {"r²SCAN+rVV10": -11.3, "PBEsol": -11.3, "LDA": -11.5, "methods_agree_on_the_sign": "yes among these, but the wurtzite phase isn't kept in r²SCAN"}}, "r²SCAN+rVV10_structure_at_the_top_by_the_layered_hexagonal_structure": {"cell_A": [[10.363, 0.0, 0.0], [0.0, 11.966, 0.0], [0.0, 0.0, 9.763]], "fractional_positions": {"Ga": "0.9981 0.0146 0.9790; 0.1676 0.2572 0.9724; 0.9963 0.1706 0.2482; 0.9878 0.9942 0.4493; 0.1688 0.2543 0.4671; 0.9968 0.1692 0.6895; 0.1483 0.4200 0.6954; 0.9726 0.6565 0.2158; 0.1580 0.9403 0.2165; 0.9910 0.5039 0.4696; 0.9906 0.6675 0.7173; 0.1523 0.9094 0.7215; 0.3372 0.1681 0.2325; 0.5132 0.4111 0.2458; 0.5131 0.2492 0.4803; 0.3298 0.4973 0.9725; 0.4972 0.7271 0.9810; 0.5077 0.9147 0.2239; 0.5427 0.7538 0.4631; 0.5176 0.9072 0.7171; 0.8475 0.2566 0.9671; 0.6703 0.1786 0.2259; 0.6769 0.0028 0.4588; 0.8313 0.2501 0.4763; 0.6789 0.1656 0.7260; 0.8409 0.4164 0.7211; 0.6667 0.4911 0.9647; 0.8263 0.9264 0.2036; 0.6804 0.4980 0.4858; 0.8358 0.7561 0.4745; 0.6868 0.6669 0.7216; 0.8422 0.9282 0.7185", "Sr": "0.1684 0.4172 0.2189; 0.3268 0.9900 0.9713; 0.3301 0.9883 0.4681; 0.3234 0.1537 0.7189; 0.4980 0.4136 0.7118; 0.3282 0.6954 0.7078; 0.6472 0.0251 0.9674; 0.8321 0.7600 0.9617", "Ge": "0.0039 0.4983 0.9625; 0.1664 0.7338 0.0263; 0.1459 0.7416 0.4186; 0.5013 0.2658 0.9878; 0.3489 0.6541 0.2514; 0.3099 0.5076 0.4798; 0.8270 0.4139 0.2207; 0.6692 0.6560 0.2223", "N": "0.9835 0.0135 0.2113; 0.1647 0.2246 0.2548; 0.9895 0.1576 0.4656; 0.1492 0.4287 0.4660; 0.0148 0.0106 0.7120; 0.1371 0.2659 0.6777; 0.0103 0.1783 0.9674; 0.1646 0.4207 0.9546; 0.9630 0.5011 0.1917; 0.1752 0.7038 0.2227; 0.9911 0.6629 0.4379; 0.1278 0.8917 0.4057; 0.9958 0.5079 0.7357; 0.1230 0.7620 0.7182; 0.0227 0.6490 0.9915; 0.1323 0.8846 0.0283; 0.3366 0.0039 0.2196; 0.4987 0.2542 0.1957; 0.3467 0.1944 0.4605; 0.5285 0.4092 0.4663; 0.3355 0.9409 0.7192; 0.5249 0.2259 0.7720; 0.3334 0.1994 0.9891; 0.4913 0.4248 0.9906; 0.3678 0.5044 0.2769; 0.5051 0.7289 0.2602; 0.3070 0.6717 0.4524; 0.5348 0.9063 0.4295; 0.3011 0.5001 0.6696; 0.5461 0.7539 0.6845; 0.3286 0.6549 0.0036; 0.5091 0.8750 0.0060; 0.6736 0.0110 0.2270; 0.8407 0.2638 0.2374; 0.6699 0.1701 0.4409; 0.8402 0.4169 0.4822; 0.6694 0.0048 0.6950; 0.8335 0.2506 0.7028; 0.6768 0.2203 0.0086; 0.8456 0.4190 0.9555; 0.6753 0.4896 0.2143; 0.8233 0.7586 0.2228; 0.6905 0.6534 0.4300; 0.8347 0.9171 0.4852; 0.6948 0.5129 0.7317; 0.8370 0.7522 0.6948; 0.6456 0.6428 0.0075; 0.8469 0.9498 0.9323"}}, "notes_on_the_results": {"doubts": ["In r²SCAN, the wurtzite phase had 1 of its 24 columns turn over. It ended with a mean buckling of 0.64 Å, 0 columns flat, and its atoms 0.23 Å rms sideways from their sites."]}, "run_times": ["one route's r²SCAN+rVV10 relaxations and elastic bands in our DFT code, with starts and steps from PET-MAD (96 atoms): 1,181 s on 8 vCPUs (AMD EPYC 9755).", "a search for paths with PET-MAD, and its r²SCAN+rVV10 saddles in our DFT code, 2 runs (96 atoms): 3,285 to 4,664 s each on 16 vCPUs (AMD EPYC 9755, Intel Xeon 6975P-C).", "r²SCAN+rVV10 single points in our DFT code, with a search for lower electronic states and Bader charges (96 atoms): 1,334 s on 8 vCPUs (AMD EPYC 9755).", "the phases, bands and saddle relaxed again in r²SCAN, in our DFT code, with steps from PET-MAD (96 atoms): 162 s on 8 vCPUs (AMD EPYC 9755).", "r²SCAN single points in our DFT code, with a search for lower electronic states (96 atoms): 72 s on 8 vCPUs (AMD EPYC 9755).", "the phases, bands and saddle relaxed again in PBEsol, in our DFT code, with steps from PET-MAD (96 atoms): 545 s on 8 vCPUs (AMD EPYC 9755).", "PBEsol single points in our DFT code, with a search for lower electronic states (96 atoms): 667 s on 8 vCPUs (AMD EPYC 9755).", "the phases, bands and saddle relaxed again in LDA, in our DFT code, with steps from PET-MAD (96 atoms): 697 s on 8 vCPUs (AMD EPYC 9755).", "LDA single points in our DFT code, with a search for lower electronic states (96 atoms): 384 s on 8 vCPUs (AMD EPYC 9755).", "HSE06 single points in our DFT code, with a search for lower electronic states (96 atoms): 132 s on one H100.", "r²SCAN+rVV10 single points in our DFT code, with a search for lower electronic states and Berry phases (96 atoms): 231 s on 8 vCPUs (AMD EPYC 9755).", "PBEsol single points in our DFT code, with a search for lower electronic states and Berry phases (96 atoms): 199 s on 8 vCPUs (AMD EPYC 9755).", "LDA single points in our DFT code, with a search for lower electronic states and Berry phases (96 atoms): 180 s on 8 vCPUs (AMD EPYC 9755)."]}